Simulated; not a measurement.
{"formula": "Y3Ga8Al3", "space_group": "Immm", "property": "plasma frequency and Fermi velocity", "method": {"name": "r²SCAN", "program": "The DFT code and BoltzTraP2 26.3.1", "known_error": "In our tests on 28 metals, its plasma frequencies missed the measured ones by 13% in the median and were mostly too high, most of all in the magnets Fe and FeSn, at 1.7 and 2.6 times the measured."}, "notes": ["BoltzTraP2 interpolated the bands from 2392 irreducible k-points. The sums over the Fermi surface are at 300 K, without spin–orbit coupling. The plasma frequency is Drude's, unscreened. All electrons are taken to have one mean free path λ, which isn't calculated. Correlations that make electrons heavier are left out."], "structure": {"cell": {"a": 4.17, "b": 9.7, "c": 12.932}, "sites": [["Y", "2a", 0, 0, 0], ["Y", "4i", 0, 0, 0.3164], ["Ga", "8l", 0, 0.2777, 0.1369], ["Ga", "8l", 0, 0.371, 0.3339], ["Al", "2d", 0.5, 0, 0.5], ["Al", "4h", 0, 0.2159, 0.5]], "relaxed_in": "r²SCAN", "starting_structure": "a calculated one from the Alexandria database"}, "values": {"plasma_frequency_eV": 4.22, "rms_fermi_velocity_1e5_m_per_s": 7.24, "resistivity_times_mean_free_path_1e-16_ohm_m2": 21.5, "lowest_plasma_frequency_eV": 3.53, "highest_plasma_frequency_eV": 4.79, "resistivity_times_mean_free_path_along_best_axis_1e-16_ohm_m2": 17.4, "resistivity_times_mean_free_path_along_worst_axis_1e-16_ohm_m2": 28.0}, "ground_state": {"method": "r²SCAN", "program": "dft", "energy_above_hull_meV_per_atom": 29, "magnetic_order": "none"}, "notes_on_the_results": {"notes": ["The plasma frequency is 4.79 eV along c, 4.24 along b and 3.53 along a, with a root mean square of 4.22. On their own k-mesh, these sums have 0.24 states per eV and atom at the Fermi level.", "The resistivity times λ is 17.4 × 10⁻¹⁶ Ω m² along c, 21.4 along b and 28.0 along a, with a harmonic mean of 21.5."]}, "run_times": {"this_property": ["r²SCAN single point with band energies, 10 runs (14 atoms, 160 k-points): from 9 s (bands at 54 k-points) to 47 s (bands at 1,196 k-points) on 16 vCPUs (AMD EPYC), summing to 4.5 min.", "BoltzTraP2, band interpolation and Boltzmann transport, 5 runs (14 atoms, 6 bands): from 4 s (54 irreducible k-points) to 32 s (2,392 irreducible k-points) on 4 vCPUs (AMD EPYC), summing to 56 s.", "Together these used 76 vCPU-minutes."]}}